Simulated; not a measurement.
{"step": "CH2C(C)CC(CH)CH* → CH2C(C)CCCH* + CH*", "face": "Ru(10-15)", "about": "Part of a network of reactions for the thermal atomic layer deposition of Ru on itself. The slab was cut from the crystal at rev-vdW-DF2's lattice (a = 2.711, c = 4.276 Å), and is 7.2 Å thick, with its lowest 50% of atoms held. It has narrow (0001) terraces, between steps of both close-packed sorts. In rev-vdW-DF2's tests of this slab with Cl, CO and an adatom, a finer k-mesh than the energies' moved an energy of adsorption by up to 0.01 eV (0.6%), a wider cell (where the site was the same) by 0.01 eV (0.6%), and more held layers by 0.13 eV (7.0%), where the percentages are of those energies' mean size.", "method": "Plane-wave PAW DFT in our DFT code. rev-vdW-DF2 made the structures and vibrations, from starts that learned potentials proposed, and r²SCAN+rVV10, optB88-vdW and RPBE are single points on those structures. optB88-vdW is close kin to rev-vdW-DF2, so their agreement shows little, and RPBE has no dispersion, so it binds large fragments too weakly. A star marks what is adsorbed. Each fragment is alone in its cell on a clean face, where a film that grows is crowded and rough. Energies are electronic, with no zero-point energy unless they say so. The slab is Ru80, with its lowest 40 atoms held, in a cell of 1.35 nm² by 22.5 Å, with a dipole correction. Its k-mesh is 2×2 shifted for structures and 3×3 for energies, which are extrapolated from a Gaussian smearing of 0.2 eV. Each energy had a search for lower electronic states. rev-vdW-DF2's also tested for a magnet, and the other methods have spin only where it found one. Wavenumbers are with the slab held still, so by the reduced mass the stretch of a bond to one of its atoms is too low, by up to about half where that atom is much the lighter. Reactants and products are each at their lowest found, and apart, from runs that aren't among those timed here. Atoms count as bonded within 1.22 times the sum of their covalent radii plus 0.1 Å, and hollows of different stacking aren't told apart.", "search": "The learned potential PET-MAD began 18 scans and 40 guesses with the bonds half made, and refined the lowest, which it also tried at 24 other places. Another learned potential climbed from 32 copies of the lowest tops. DFT tried 4 of the lowest paths, and a lower one may exist. Moves between sites and conformers are taken to be faster than the step. One calculator jumped between all these structures, which is the likely cause of any warning on its trajectory's energy.", "known_errors": ["Against 15 barriers of small molecules on Ru, Rh, Ir and NiAl, derived from measurements (three are those of functionals that match molecular beams, one of them RPBE), the mean absolute error was 0.41 eV (46% of the mean size) in rev-vdW-DF2, 0.50 (55%) in r²SCAN+rVV10, 0.35 (39%) in optB88-vdW and 0.16 (18%) in RPBE. On average rev-vdW-DF2 put the 7 from the gas 0.56 eV (77%) too low, the 5 splittings on the surface 0.29 eV (31%) too low and the 3 recombinations 0.28 eV (22%) too high. In rev-vdW-DF2, 29 differences between them of over 0.2 eV (0.87 on average) were 58% off, and 86% had the right sign. So rev-vdW-DF2 missed our pass mark (0.2 eV and 25%, with differences under 50% off and 85% right in sign). RPBE met it. Trends between faces are barely tested. No measured case had a halogen, a precursor or a large ligand, or was on Mo or a silicide.", "A random 162 steps were searched again on PET-MAD alone, about three times as hard and from another seed. In rev-vdW-DF2 its top was over 0.1 eV lower (about 14% of a typical barrier) in 24, and that much higher in 11. Only 10 of the lower ones were converged saddles that lead to the products, and those were at most 0.5 eV lower.", "As a test of the program alone, VASP made r²SCAN+rVV10 single points on the same structures for 1099 steps of smaller fragments without spin. Its barriers differed from our DFT code's by a mean 0.004 eV (0.6% of their mean size), and by at most 0.03."], "outcome": "The top is a saddle that was converged on DFT's forces, with a negative curvature along its mode. DFT relaxations from its two sides gave the structures before and after it. Those could stop at 0.05 eV/Å, so either may be a shelf and no true minimum.", "top_above_the_reactants_eV": {"rev-vdW-DF2": 0.62, "r²SCAN+rVV10": 0.68, "optB88-vdW": 0.66, "RPBE": 0.61, "range": "0.07 eV, 11% of their mean size (0.06 eV without RPBE)"}, "reaction_energy_eV": {"rev-vdW-DF2": -0.88, "r²SCAN+rVV10": -1.08, "optB88-vdW": -0.77, "RPBE": -1.01, "range": "0.31 eV, 33% of their mean size (0.31 eV without RPBE)", "signs": "agree"}, "rates": {"about": "By transition-state theory, at kT/h over the highest in free energy of the top and the two sides, with no tunnelling, diffusion or count of equivalent paths. Where two fragments meet, a constant is per site, and is to be multiplied by both coverages. The adsorbate's atoms vibrate harmonically on a rigid slab, with imaginary modes and those under 50 cm⁻¹ raised to that, which understates the entropy of what is loosely bound.", "°C": [200, 300, 400], "forward": {"rev-vdW-DF2_zero_point_change_to_the_top_eV": -0.07, "rev-vdW-DF2_prefactor_over_the_top_at_300_°C_per_s": "1.2e+13", "log10_rate_constant_per_s": {"rev-vdW-DF2": [7.2, 8.3, 9.0], "r²SCAN+rVV10": [6.5, 7.7, 8.6], "optB88-vdW": [6.7, 7.9, 8.7], "RPBE": [7.3, 8.4, 9.1], "range": [0.8, 0.7, 0.5], "range_without_RPBE": [0.7, 0.6, 0.4]}}, "backward": {"rev-vdW-DF2_zero_point_change_to_the_top_eV": 0.01, "rev-vdW-DF2_prefactor_over_the_top_at_300_°C_per_s": "2.7e+12", "log10_rate_constant_per_s": {"rev-vdW-DF2": [-3.7, -0.9, 1.1], "r²SCAN+rVV10": [-6.4, -3.1, -0.8], "optB88-vdW": [-2.9, -0.2, 1.7], "RPBE": [-4.9, -1.9, 0.3], "range": [3.5, 2.9, 2.5], "range_without_RPBE": [3.5, 2.9, 2.5]}}}, "in_rev-vdW-DF2": {"apart": {"CH2C(C)CC(CH)CH*": "C to 3 Ru; C to 2 Ru (×4); C to 1 Ru (×2)", "CH*": "C to 4 Ru", "CH2C(C)CCCH*": "C to 4 Ru; C to 2 Ru (×4); C to 1 Ru"}, "along_the_path": {"before": {"eV_against_the_top_on_the_structures_mesh": -0.63, "parting_C7–C8_Å": 1.49, "bonded": "C to 3 Ru; C to 2 Ru (×4); C to 1 Ru (×2)"}, "top": {"eV_against_the_top_on_the_structures_mesh": 0.0, "parting_C7–C8_Å": 1.97, "bonded": "C to 3 Ru (×2); C to 1 Ru (×2); C to 2 Ru (×3)"}, "after": {"eV_against_the_top_on_the_structures_mesh": -0.6, "parting_C7–C8_Å": 2.68, "bonded": "C to 3 Ru (×2); C to 1 Ru (×2); C to 2 Ru (×3)"}}, "at_the_top": {"bonds_to_the_slab_Å": {"C1–Ru(s)": [1.97, 2.08, 2.1], "C2–Ru(s)": [2.5], "C3–Ru(s)": [2.13], "C6–Ru(s)": [2.06, 2.19], "C7–Ru(s)": [2.19, 2.29], "C8–Ru(s)": [2.01, 2.06, 2.28], "C10–Ru(s)": [2.13, 2.2]}, "own_bonds_Å": {"C1–C2": 1.44, "C2–C3": 1.45, "C2–C6": 1.5, "C6–C7": 1.44, "C7–C10": 1.48}, "bader_charge_e": -1.72, "bader_charges_e": {"C1": -0.48, "C2": -0.03, "C3": -0.17, "C6": -0.27, "C7": -0.19, "C8": -0.47, "C10": -0.32}, "work_function_eV": {"clean": 4.87, "with_it": 4.61}, "d_band_centre_of_the_bonded_atoms_when_clean_eV": -1.45, "largest_move_of_a_slab_atom_Å": 0.16, "wavenumbers_cm-1": "459i 167 224 280 285 358 378 405 413 425 465 490 526 575 577 630 646 684 707 791 844 888 938 976 1044 1140 1243 1257 1387 2944 2976 3000 3056", "structure_Å": "C1 0.00 0.00 0.32; C2 1.24 -0.43 0.89; C3 2.13 0.44 1.65; H4 1.69 1.38 1.98; H5 2.77 -0.05 2.40; C6 1.69 -1.83 0.61; C7 0.98 -3.09 0.56; C8 -0.92 -2.69 0.86; H9 -0.91 -2.61 1.95; C10 1.63 -4.41 0.56; H11 1.36 -5.10 1.38; Ru(s) 1.01 0.33 -1.48; Ru(s) -1.31 1.35 -0.63; Ru(s) -1.14 -1.30 -0.64; Ru(s) 3.36 0.60 -0.09; Ru(s) 1.28 -2.36 -1.48; Ru(s) 3.59 -2.10 -0.13; Ru(s) -0.74 -3.98 -0.66; Ru(s) -3.03 -2.88 0.02; Ru(s) 1.55 -5.12 -1.45; Ru(s) 3.70 -4.79 -0.09"}}, "run_times": ["a search for a fragment's poses with the learned potential PET-MAD (91 atoms): 583 s on 16 vCPUs (Intel Xeon).", "a search for a step's saddles with the learned potential PET-MAD (91 atoms): 642 s on 16 vCPUs (AMD EPYC).", "rev-vdW-DF2 search for a saddle and its ends in our DFT code, with the learned potential PET-MAD choosing the steps, 2 runs (91 atoms): 601 to 1,523 s each on 16 vCPUs (Intel Xeon).", "rev-vdW-DF2 relaxation of a slab in our DFT code (80 atoms): 45 s on 16 vCPUs (AMD EPYC).", "rev-vdW-DF2 single point on a slab in our DFT code, with a search for lower electronic states, 3 runs (80 to 91 atoms): 29 to 436 s each on 16 vCPUs (AMD EPYC).", "r²SCAN+rVV10 single point on a slab in our DFT code, with a search for lower electronic states, 2 runs (80 to 91 atoms): 156 to 194 s each on 16 vCPUs (AMD EPYC).", "optB88-vdW single point on a slab in our DFT code, with a search for lower electronic states, 2 runs (80 to 91 atoms): 54 to 98 s each on 16 vCPUs (AMD EPYC, Intel Xeon).", "RPBE single point on a slab in our DFT code, with a search for lower electronic states, 2 runs (80 to 91 atoms): 37 to 121 s each on 16 vCPUs (AMD EPYC, Intel Xeon).", "searches for saddles and their ends with a learned potential, and not DFT (91 atoms): 28 s on one shared H100.", "rev-vdW-DF2 force constants of an adsorbate by finite differences in our DFT code, 2 runs (91 atoms): 729 to 1,014 s each on 16 vCPUs (AMD EPYC, Intel Xeon)."]}